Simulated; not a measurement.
{"formula": "Pd8ZnIn2", "space_group": "C2/m", "property": "relaxed structure and formation energy", "method": {"name": "r²SCAN", "program": "dft", "known_error": "On alloys and other crystals with few anions or none in our tests, it missed measured formation enthalpies by 0.05 eV per atom and volumes by 1.5% on average. Its competing phases and elements may have used any of our builds. Put on one zero, their energies agreed within 0.13 meV per atom in nine of ten, but about one magnetic run in fifty ended in another state."}, "notes": ["A learned potential took the relaxation's first steps, and DFT finished it. No distortion of lower symmetry was looked for, except any that an order of spins or orbitals brings, so the crystal may be unstable against one.", "The hull is built from a list of measured and predicted phases of these elements, in the same method. Most of those were relaxed by a learned potential and then loosely by DFT, which in a few left the potential's cell as it was.", "In our tests the cohesive energies of 22 transition metals missed by 0.4 eV per atom on average, and a compound carries its elements' errors in proportion.", "The states at the Fermi level are averaged over about 0.1 eV.", "A label such as Pd1 counts that element's sites, in the structure's order.", "The formation energy is relative to fcc Pd (ferromagnetic in r²SCAN, unlike the real metal; the moments lower that metal by about 10 meV per Pd atom), hcp Zn and tetragonal In.", "Our list of phases has no other structure of this formula, so none was compared."], "values": {"formation_energy_eV_per_atom": -0.431, "energy_above_hull_meV_per_atom": 65, "cohesive_energy_eV_per_atom": 3.98, "band_gap_eV": 0.0, "states_at_fermi_level_per_eV_per_atom": 0.35, "unenhanced_sommerfeld_coefficient_mJ_per_K2_per_mol_of_atoms": 0.83, "density_g_per_cm3": 11.06, "volume_Å3_per_atom": 15.65, "magnetic_order": "none", "dimensions_of_bonding": 3, "is_polar": false, "nearest_neighbours_Å": {"Pd–Zn": 2.61, "Pd–In": 2.68, "Pd–Pd": 2.7}, "neighbours": {"Pd1": "1 Zn at 2.72 Å, 8 Pd at 2.76 to 2.96 Å and 3 In (2 at 2.79 and 1 at 2.90 Å) [cuboctahedron]", "Pd2": "1 Zn at 2.61 Å, 3 In (1 at 2.68 and 2 at 2.79 Å) and 8 Pd at 2.78 to 2.98 Å [cuboctahedron]", "Pd3": "7 Pd at 2.70 to 2.85 Å, 3 In (2 at 2.80 and 1 at 2.81 Å) and 2 Zn at 2.88 Å [cuboctahedron]", "Pd4": "9 Pd at 2.70 to 2.96 Å, 1 In at 2.71 Å and 2 Zn at 2.79 Å [cuboctahedron]", "Zn": "12 Pd at 2.61 to 2.88 Å [cuboctahedron]", "In": "10 Pd at 2.68 to 2.90 Å and 2 In at 3.14 Å [cuboctahedron]"}, "shortest_distances_of_other_pairs_Å": {"Zn–In": 3.9}, "lowest_mixture_of_other_formulas": [{"formula": "Pd3In", "space_group": "I4/mmm", "share_of_atoms": 0.727, "formation_energy_eV_per_atom": -0.503, "structure_is_from": "the Materials Project"}, {"formula": "Pd2Zn", "space_group": "Pnma", "share_of_atoms": 0.273, "formation_energy_eV_per_atom": -0.48, "structure_is_from": "the Materials Project"}], "energy_above_that_mixture_meV_per_atom": 65}, "structure": {"cell": {"a": 14.017, "b": 4.119, "c": 6.224, "beta": 106.62}, "sites": [["Pd", "4i", 0.0926, 0, 0.4475], ["Pd", "4i", 0.1715, 0, 0.9116], ["Pd", "4i", 0.3575, 0, 0.8111], ["Pd", "4i", 0.4627, 0, 0.2684], ["Zn", "2a", 0, 0, 0], ["In", "4i", 0.281, 0, 0.3417]], "relaxed_in": "r²SCAN", "before_relaxation": {"source": "a calculated one from the Alexandria database", "space_group": "C2/m", "cell": {"a": 14.152, "b": 4.165, "c": 6.275, "beta": 106.53}, "sites": [["Pd", "4i", 0.0925, 0, 0.448], ["Pd", "4i", 0.172, 0, 0.9114], ["Pd", "4i", 0.3574, 0, 0.8109], ["Pd", "4i", 0.4627, 0, 0.2686], ["Zn", "2a", 0, 0, 0], ["In", "4i", 0.2808, 0, 0.3418]]}}, "notes_on_the_results": {"notes": ["No lower state came from starting with parallel spins."]}, "run_times": {"relaxation_and_ground_state": ["The learned potential PET-MAD, first guess at the structure, which DFT may not use (11 atoms): 11 s on 4 vCPUs (AMD EPYC).", "r²SCAN single point, 2 runs (11 atoms): 23 s (72 k-points, spin-polarised) and 33 s (200 k-points, light settings) on 4 vCPUs (Intel Xeon).", "r²SCAN single point, 3 runs (11 atoms): from 16 s (200 k-points, spin-polarised, light settings) to 19 s (576 k-points) on 16 vCPUs (Intel Xeon), summing to 52 s.", "r²SCAN relaxation, 2 runs (11 atoms): 22 s (243 k-points, 6 steps) and 33 s (576 k-points, 5 steps) on 16 vCPUs (Intel Xeon).", "r²SCAN single point with band energies (11 atoms, 315 k-points, bands at 348 k-points): 24 s on 16 vCPUs (Intel Xeon).", "Together these used 39 vCPU-minutes."]}}